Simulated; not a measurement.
{"formula": "La3Pt", "space_group": "Pnma", "property": "magnetic ground state among collinear orders", "method": {"name": "r²SCAN", "program": "dft", "known_error": "On metals with no moment on V to Ni or in an f shell in our tests, it told rightly whether a magnet has a net moment or is an antiferromagnet in 4 of 7, gave moments to 7 of 18 that have no magnetic order, and made weak magnets' moments several times too large. Its competing phases and elements may have used any of our builds. Put on one zero, their energies agreed within 0.13 meV per atom in nine of ten, but about one magnetic run in fifty ended in another state."}, "notes": ["The values leave out spin–orbit coupling."], "structure": {"cell": {"a": 7.332, "b": 10.334, "c": 6.804}, "sites": [["La", "4c", 0.0259, 0.25, 0.1448], ["La", "8d", 0.1668, 0.0629, 0.6753], ["Pt", "4c", 0.3744, 0.25, 0.9298]], "relaxed_in": "r²SCAN", "starting_structure": "a calculated one from the Open Quantum Materials Database"}, "values": {"magnetic_order": "none", "kind_of_order_is_decided_in_this_method": true, "net_moment_μB_per_formula_unit": 0.0}, "ground_state": {"method": "r²SCAN", "program": "dft", "energy_above_hull_meV_per_atom": 9}, "notes_on_the_results": {"notes": ["No lower state came from starting with parallel or opposed spins. The first, coarse run had moments, which died in the relaxation."]}}